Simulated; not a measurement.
{"property": "formation energy and charge levels of a defect in a 2D semiconductor or insulator", "host": "monolayer HfS₂ (1T)", "formula": "HfS2", "defect": "Zr on a site of Hf beside a vacancy on a site of S", "symbol": "Zr_Hf–v_S", "series": ["Atoms on a site of Hf, beside a vacancy on a site of S, in monolayer HfS₂, with what is put in changing", "Monolayers with Zr on the site of a cation beside a vacancy on the site of an anion, with the host changing"], "method": "Plane-wave PAW DFT in our DFT code, on a free-standing monolayer that repeats only in its plane, with no symmetry and no vibrations. r²SCAN+rVV10 made 68 rough relaxations in a cell of 36 sites at one k-point, from different sites, remade bonds, random moves and net spins, and from the lowest neutral shapes among 120 relaxations in a learned potential. The search had no starts from the learned potential PET-MAD. In 3,051 other cases its starts gave a neutral form over 0.1 eV (4% of a typical gap) below the other first starts' in 1.0%, and such a form of another defect in 2.4%. That test covered only neutral states. r²SCAN+rVV10 relaxed the lowest few at each charge in the main cell of 108 sites at Γ, and HSE06, which has no dispersion here, relaxed the lowest few of those, and each charge's shape at the next. r²SCAN+rVV10 also tried HSE06's lowest. rev-vdW-DF2 relaxed only r²SCAN+rVV10's lowest, or failing that HSE06's. Each of these three functionals has its own lattice, which is held. Forces were brought under 0.025 eV/Å. The charges from −2 to +2 were tried. The screened hybrid is a single point on HSE06's structure. It is r²SCAN with a share of exact exchange that follows the sheet's calculated screening, from 10% at short range to 100% at long range. Spin–orbit coupling is only in the values that name it, which are single points with any moment along the normal. Each listed charge's lowest state in the main cell was tested by our DFT code's search for lower electronic states. A charged cell is corrected to a lone defect by our own form of the dielectric-slab correction (after Komsa and others, Phys. Rev. X 4, 031044), with r²SCAN+rVV10's static polarisabilities and the far atoms' potentials.", "lab_check_and_known_error": "This kind missed its lab check for levels, sites and ionisation energies, and passed it for the type of doping. The levels were measured by tunnelling in Mo and W dichalcogenides on substrates, while these sheets are free, and are themselves uncertain by 0.1 to 0.35 eV. With spin–orbit shifts added, HSE06's one-electron levels missed 21 measured depths by 0.30 eV on average (14% of the gap, against a mark of 10%), mostly by being shallower, and ordered 87% of clearly different pairs rightly. Its charge transition levels missed 12 by 0.29 eV (15%), the screened hybrid's by 0.27 (14%), and both ordered only 55% rightly. HSE06 had the measured type of doping in 24 of 26 cases, and the site, shape or spin in 10 of 14, some of them measured on thicker crystals, and two hosts' ionisation energies missed by 3% on average. Before doubtful measurements were set aside those were 25 of 29, 10 of 15 and, for three hosts, 6%. No formation energy was checked against a measurement. In r²SCAN+rVV10, and mostly in Mo and W dichalcogenides, a cell about twice as large moved formation energies and levels by 0.02 eV on average (under 1% of the mean energy or gap), though a shallow carrier's can move by 0.2. In that functional VASP repeated 49 formation energies to 0.02 eV on average (0.7% of their mean size), and 99 levels to under 0.01 eV (0.3% of the gap). In 59 cases from across this kind, a search with three times the starts found an HSE06 state that was over 0.1 eV lower (4% of a typical gap) at 10 of 195 charges, by up to 0.85 eV, though at none in a Mo or W dichalcogenide.", "definitions": "A defect counts as named while its guests stay near their sites and no other atom leaves its own by most of a bond. Other defects of the same atoms, such as swaps, weren't searched in full. Charge transition levels are thermodynamic, between the lowest shapes and spins found at each charge, and include the weakly screened energy of charging a sheet in vacuum. Of the band gaps, only the screened hybrid's and G₀W₀'s have that energy too, so a level just beyond another method's edge (a negative depth) can be inside a free sheet's gap. The screened hybrid's depths can be a few tenths of an eV too large, as its gap is mostly wider than G₀W₀'s and lacks spin–orbit coupling. A substrate or a dielectric would narrow the gap, and make donors and acceptors shallower. A carrier spreads over the cell if its mean weight on the outer half of the atoms is over 60% of that on all. A charge that is only such a carrier isn't counted, and a method that doesn't hold a charge has no value for its levels. A defect that is positive at mid-gap acts as a donor, and one that is negative as an acceptor, while a neutral one may still be a deep trap. There two charges are given where a level lies within 0.1 eV, and a neutral defect's spread carrier counts as given up. The screening length is 2π times the in-plane polarisability. One-electron levels are Kohn–Sham eigenvalues above that method's valence band, aligned by the far atoms with no charge correction. They're among the ten bands on either side of the last filled one, less those that spread over the cell. Without spin or spin–orbit coupling each holds two electrons. HSE06's solid reservoirs have r²SCAN+rVV10's cells, which are scaled to its own minimum unless they hold layers, chains or molecules. In a limit that is rich in one of the host's elements, the monolayer sets the other's, and no further compound is considered. A method in which the monolayer is unstable against its elements has no such limits. Heights count from the bent sheet, and nearest atoms are in Å from the defect's middle, with z along the normal. Moments are Hirshfeld's. A small v is a vacancy.", "notes": ["Zr_Hf–v_S(0) has another spin within 0.05 eV in HSE06, so its spin is undecided.", "At the charge -1, HSE06 didn't hold a further electron at the defect.", "At the charge -2, r²SCAN+rVV10 didn't hold a further electron at the defect."], "host_values": {"lattice_constants_Å": {"HSE06": [3.649], "r²SCAN+rVV10": [3.633], "rev-vdW-DF2": [3.629]}, "bonds_in_HSE06_Å": {"Hf–S": [2.55]}, "band_gap_eV": {"HSE06": 2.18, "screened hybrid": 3.05, "r²SCAN+rVV10": 1.63, "rev-vdW-DF2": 1.22, "r²SCAN+rVV10 with spin–orbit coupling": 1.56, "G₀W₀ from r²SCAN, on HSE06's structure": 3.04}, "valence_band_from_the_vacuum_eV": {"HSE06": -7.06, "screened hybrid": -7.5, "r²SCAN+rVV10": -6.71, "rev-vdW-DF2": -6.52, "r²SCAN+rVV10 with spin–orbit coupling": -6.64}, "static_screening_length_in_r²SCAN+rVV10_Å": 101.8, "carriers_trapped_by_the_perfect_sheet": {"about": "In the same cells and methods, the sheet with no defect was searched for a pair of holes or of electrons that traps itself, from joined atoms and broken bonds, and in HSE06 for a single carrier, from a few distortions. A positive depth means that they are lower trapped than in the band, and a negative one that the state is metastable. No barrier to trapping was calculated, and none of this was checked against a measurement.", "states": [{"carriers": "two holes", "structure_in_HSE06": "Of the host's atoms, these have drawn together: S–S from 3.65 to 2.09 Å. Of the host's atoms, these have drawn apart: Hf–S from 2.55 to 3.66 Å (×2). The sheet bends by 0.2 Å across the cell.", "transition": "(+2/0)", "above_the_valence_band_eV": {"HSE06": -0.27, "screened hybrid": 0.06, "r²SCAN+rVV10": -0.7}}]}, "formation_energy_eV_per_formula_unit": {"HSE06": -5.32, "r²SCAN+rVV10": -5.21, "rev-vdW-DF2": -4.72}}, "formation_energy_when_neutral_eV": {"caution": "Some of these results are doubtful; see the notes after them.", "from hcp Zr, hcp Hf and α-S": {"HSE06": 3.99, "r²SCAN+rVV10": 3.88, "rev-vdW-DF2": 3.28}, "on the two limits": "They are lower bounds, since a guest's own compounds with the host's elements may form first, which can raise them by several eV.", "Hf-rich, with Zr from hcp Zr": {"HSE06": 1.34, "r²SCAN+rVV10": 1.27, "rev-vdW-DF2": 0.92}, "S-rich, with Zr from hcp Zr": {"HSE06": -1.32, "r²SCAN+rVV10": -1.33, "rev-vdW-DF2": -1.44}, "notes_on_the_results": {"caution": ["A carrier spreads over the cell, so this value depends on the cell's size. In r²SCAN+rVV10 it moves by +0.26 eV from Γ to the zone's boundary."]}}, "energy_to_part_it_into_its_two_neutral_defects_eV": {"HSE06": 0.06, "r²SCAN+rVV10": 0.06, "rev-vdW-DF2": 0.04}, "charge_with_the_Fermi_level_at_mid_gap": {"HSE06": "+2", "screened hybrid": "+2", "r²SCAN+rVV10": "+2", "rev-vdW-DF2": "+2 or +1"}, "charges_stable_within_the_gap": {"HSE06": [2, 1, 0], "screened hybrid": [2, 1, 0]}, "charge_transition_levels": [{"transition": "(+2/+1)", "caution": "Some of these results are doubtful; see the notes after them.", "from_the_vacuum_eV": {"HSE06": -5.52, "screened hybrid": -5.5, "r²SCAN+rVV10": -5.69, "rev-vdW-DF2": -5.89, "r²SCAN+rVV10 with spin–orbit coupling": -5.69}, "above_the_valence_band_eV": {"HSE06": 1.54, "screened hybrid": 1.99, "r²SCAN+rVV10": 1.02, "rev-vdW-DF2": 0.63, "r²SCAN+rVV10 with spin–orbit coupling": 0.96}, "below_the_conduction_band_eV": {"HSE06": 0.65, "screened hybrid": 1.06, "r²SCAN+rVV10": 0.61, "rev-vdW-DF2": 0.59, "r²SCAN+rVV10 with spin–orbit coupling": 0.61}, "notes_on_the_results": {"caution": ["A carrier spreads over the cell, so this is a shallow, band-like level whose depth is mostly set by the cell's size, above all in the screened hybrid. In r²SCAN+rVV10 it moves by +0.09 eV from Γ to the zone's boundary."]}}, {"transition": "(+1/0)", "caution": "Some of these results are doubtful; see the notes after them.", "from_the_vacuum_eV": {"HSE06": -5.15, "screened hybrid": -5.12, "r²SCAN+rVV10": -5.32, "rev-vdW-DF2": -5.53, "r²SCAN+rVV10 with spin–orbit coupling": -5.31}, "above_the_valence_band_eV": {"HSE06": 1.9, "screened hybrid": 2.38, "r²SCAN+rVV10": 1.39, "rev-vdW-DF2": 0.99, "r²SCAN+rVV10 with spin–orbit coupling": 1.33}, "below_the_conduction_band_eV": {"HSE06": 0.28, "screened hybrid": 0.68, "r²SCAN+rVV10": 0.24, "rev-vdW-DF2": 0.23, "r²SCAN+rVV10 with spin–orbit coupling": 0.23}, "notes_on_the_results": {"caution": ["A carrier spreads over the cell, so this is a shallow, band-like level whose depth is mostly set by the cell's size, above all in the screened hybrid. In r²SCAN+rVV10 it moves by +0.09 eV from Γ to the zone's boundary."]}}], "agreement_of_the_methods": "HSE06, r²SCAN+rVV10 and rev-vdW-DF2 agree on the sign of the formation energy from the elements, and span 0.71 eV, or 18% of the largest. HSE06, screened hybrid, r²SCAN+rVV10 and rev-vdW-DF2 agree on its charge at mid-gap, though a level lies close to there. From the vacuum, the 4 functionals' (+2/+1) levels span 0.39 eV, or 18% of HSE06's gap. From the vacuum, the 4 functionals' (+1/0) levels span 0.41 eV, or 19% of HSE06's gap.", "states": [{"charge": 2, "method": "HSE06", "net_spin_μB": 0, "structure": "One Zr lies 0.31 Å along the normal and 0.32 Å sideways from a site of Hf, with 5 S at 2.36, 2.50 (×2) and 2.54 (×2) Å and 4 Hf at 3.51 (×2) and 3.69 (×2) Å. A site of S is empty, and around it Hf–Hf is 4.21 Å, against 3.65 Å in the perfect sheet. The two sites are 2.54 Å apart. The sheet bends by 0.2 Å across the cell.", "Bader_charges_e": ["Zr +2.15"], "one_electron_levels_in_the_gap_eV": {"HSE06": [], "r²SCAN+rVV10 with spin–orbit coupling": []}, "charge_correction_eV": 1.88, "nearest_atoms": ["Zr 0.00 -1.21 -0.46", "S 1.74 -1.89 1.21", "S -1.73 -1.90 1.22", "S 0.00 -3.24 -1.67", "S -1.79 0.20 -1.56", "S 1.79 0.20 -1.58", "Hf -2.10 2.42 -0.43", "Hf 2.10 2.42 -0.45", "Hf 1.88 -4.15 -0.04", "Hf -1.88 -4.15 -0.03", "S -1.82 4.26 1.24", "S 1.83 4.26 1.22", "S -3.55 1.27 1.24", "S 3.55 1.26 1.21", "S -0.01 3.25 -1.55", "Hf -3.66 -0.90 -0.14", "Hf 3.66 -0.90 -0.17"]}, {"charge": 1, "method": "HSE06", "net_spin_μB": 1, "structure": "One Zr lies 0.30 Å along the normal and 0.32 Å sideways from a site of Hf, with 5 S at 2.37, 2.50 (×2) and 2.54 (×2) Å and 4 Hf at 3.50 (×2) and 3.68 (×2) Å. A site of S is empty, and around it Hf–Hf is 4.21 Å, against 3.65 Å in the perfect sheet. The two sites are 2.55 Å apart. The sheet bends by 0.2 Å across the cell.", "Bader_charges_e": ["Zr +2.13"], "electrons_spread_over_the_cell": 1, "one_electron_levels_in_the_gap_eV": {"HSE06": [], "r²SCAN+rVV10 with spin–orbit coupling": []}, "charge_correction_eV": 0.51, "nearest_atoms": ["Zr 0.00 -1.22 -0.44", "S 1.74 -1.90 1.22", "S -1.74 -1.90 1.22", "S 0.00 -3.23 -1.68", "S 1.79 0.20 -1.56", "S -1.79 0.20 -1.56", "Hf -2.10 2.43 -0.43", "Hf 2.11 2.43 -0.43", "Hf 1.87 -4.14 -0.04", "Hf -1.87 -4.14 -0.04", "S 1.83 4.26 1.23", "S -1.83 4.26 1.23", "S 3.56 1.27 1.23", "S -3.56 1.27 1.23", "S 0.00 3.26 -1.54", "Hf -3.66 -0.90 -0.15", "Hf 3.66 -0.90 -0.14"]}, {"charge": 0, "method": "HSE06", "net_spin_μB": 0, "structure": "One Zr lies 0.28 Å along the normal and 0.33 Å sideways from a site of Hf, with 5 S at 2.37, 2.51 (×2) and 2.55 (×2) Å and 4 Hf at 3.49 (×2) and 3.68 (×2) Å. A site of S is empty, and around it Hf–Hf is 4.22 Å, against 3.65 Å in the perfect sheet. The two sites are 2.55 Å apart. The sheet bends by 0.2 Å across the cell.", "Bader_charges_e": ["Zr +2.12"], "electrons_spread_over_the_cell": 2, "one_electron_levels_in_the_gap_eV": {"HSE06": [], "r²SCAN+rVV10 with spin–orbit coupling": []}, "nearest_atoms": ["Zr 0.00 -1.22 -0.41", "S 0.00 -3.22 -1.68", "S 1.75 -1.90 1.25", "S -1.75 -1.90 1.25", "S 1.79 0.20 -1.54", "S -1.79 0.20 -1.54", "Hf -2.11 2.43 -0.41", "Hf 2.11 2.43 -0.41", "Hf 1.87 -4.14 -0.04", "Hf -1.87 -4.14 -0.04", "S 1.83 4.27 1.25", "S -1.83 4.27 1.25", "S 3.57 1.27 1.24", "S -3.57 1.27 1.24", "S 0.00 3.25 -1.52", "Hf 3.65 -0.90 -0.12", "Hf -3.65 -0.90 -0.12"], "next_states_found": [{"higher_by_eV": {"HSE06": 0.03}, "net_spin_μB": 2, "structure": "One Zr lies 0.28 Å along the normal and 0.33 Å sideways from a site of Hf, with 5 S at 2.37, 2.50 (×2) and 2.54 (×2) Å and 4 Hf at 3.50 (×2) and 3.67 (×2) Å. A site of S is empty, and around it Hf–Hf is 4.20 Å, against 3.65 Å in the perfect sheet. The two sites are 2.55 Å apart. The sheet bends by 0.2 Å across the cell."}, {"higher_by_eV": {"HSE06": 0.2}, "net_spin_μB": 0, "structure": "One Zr lies 0.05 Å along the normal and 0.07 Å sideways from a site of Hf, with 5 S at 2.56 Å and 6 Hf at 3.56 (×2), 3.64 (×2) and 3.69 (×2) Å. A site of S is empty, and around it Hf–Hf is 3.59 Å, against 3.65 Å in the perfect sheet. The two sites are 2.55 Å apart."}]}], "lowest_neutral_shapes_of_the_search": [{"method": "r²SCAN+rVV10, roughly, in the small cell", "above_the_lowest_eV": 0.0, "net_spin_μB": 2, "structure": "One Zr lies 0.26 Å along the normal and 0.33 Å sideways from a site of Hf, with 5 S at 2.39, 2.54 (×3) and 2.55 Å and 6 Hf at 3.43 (×2), 3.61, 3.63 and 4.17 (×2) Å. A site of S is empty, and around it Hf–Hf is 4.19 Å, against 3.63 Å in the perfect sheet. The two sites are 2.54 Å apart."}, {"method": "r²SCAN+rVV10, roughly, in the small cell", "above_the_lowest_eV": 0.09, "net_spin_μB": 2, "structure": "One Zr lies 0.13 Å along the normal and 0.08 Å sideways from a site of Hf, with 5 S at 2.47, 2.55 and 2.57 (×3) Å and 6 Hf at 3.57 (×2), 3.61, 3.63 and 3.79 (×2) Å. A site of S is empty, and around it Hf–Hf is 3.87 Å, against 3.63 Å in the perfect sheet. The two sites are 2.55 Å apart."}], "run_times": ["r²SCAN+rVV10 single point in our DFT code (36 atoms): 14 s on 4 vCPUs (AMD EPYC).", "r²SCAN+rVV10 rough relaxations of the search, up to eight in turn, in our DFT code, 15 runs (35 atoms): 79 to 1,351 s each on 4 vCPUs (AMD EPYC 9755).", "relaxations with a learned potential, and not DFT (35 atoms): 2 s on one shared H100.", "r²SCAN+rVV10 single point in our DFT code, 5 runs (107 to 108 atoms): 43 to 148 s each on 16 vCPUs (AMD EPYC, AMD EPYC 9755, Intel Xeon 6975P-C).", "r²SCAN+rVV10 relaxation in our DFT code, 14 runs (107 atoms): 101 to 661 s each on 16 vCPUs (AMD EPYC 9755, Intel Xeon 6975P-C).", "HSE06 single point in our DFT code (108 atoms): 17 s on one H200.", "HSE06 relaxation in our DFT code, 6 runs (107 atoms): 17 to 23 s each on one H100.", "HSE06 search for a lower electronic state in our DFT code, 3 runs (107 atoms): 38 to 88 s each on one H100.", "r²SCAN+rVV10 search for a lower electronic state in our DFT code, 3 runs (107 atoms): 300 to 503 s each on 16 vCPUs (AMD EPYC 9755, Intel Xeon 6975P-C).", "screened hybrid single point in our DFT code (108 atoms): 38 s on one H200.", "screened hybrid single point with a search for a lower electronic state in our DFT code, 3 runs (107 atoms): 51 to 123 s each on one H100.", "rev-vdW-DF2 single point in our DFT code (108 atoms): 30 s on 16 vCPUs (AMD EPYC).", "rev-vdW-DF2 relaxation with a search for a lower electronic state in our DFT code, 3 runs (107 atoms): 102 to 345 s each on 16 vCPUs (AMD EPYC 9755).", "r²SCAN+rVV10 spin–orbit single point in our DFT code (108 atoms): 22 s on one H100.", "r²SCAN+rVV10 spin–orbit single point with a search for a lower electronic state in our DFT code, 3 runs (107 atoms): 20 to 34 s each on one H100."]}